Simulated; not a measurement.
{"series": "Gases splitting across Mg–O in amorphous CaMgSi₂O₆", "what_changes": "the gas", "about": "These values are gathered from the members' own records, and the series may have further members that aren't given here. A pair of members is compared in the methods that have both. The methods disagree on it if two put it in opposite orders, each by more than any stated margin, and it's otherwise too close to tell if one is within that margin. Signs are counted likewise. A percentage is null where the mean size is within the margin. Agreement between methods doesn't show that they're right.", "quantities": [{"quantity": "the lowest top over the free gas, in eV"}, {"quantity": "the barrier at the bond with the lowest top, in eV"}, {"quantity": "the lowest energy of reaction, in eV", "methods_and_checks": ["Plane-wave PAW DFT in VASP 6.6.1, at Γ, in periodic amorphous cells with no surface, which a learned potential quenched or annealed and DFT relaxed. The learned potential PET-MAD searched the bonds, and r²SCAN+rVV10 repeated a few. The other methods are single points at its structures. A molecule H–Y splits across a bond M–X, to give M–Y and X–H. It reacts, with no second one to help it, and energies have no zero-point term. A top is a path's highest saddle, and its barrier counts from the lowest minimum found before it, inside the film. A lowest value is among the few bonds that DFT repeated, and a typical one is a mean over about three near the potential's median. Energies over the free gas include the strain of making room in a cell of fixed volume, which a surface would spare, and which can outweigh the bonds' own energies in a dense film or for a large molecule. At a metal, Y usually ends among several cations, of which M is only one and needn't be the nearest, so a film's different bonds can give much the same products. In a silicate X may have no second Si, so that the reaction there cuts no bridge between two Si. These reactions missed our thin check against measurements: the lowest energies of reaction were about 1.1 eV (530%) too low, the measured ones lay between our lowest and typical ones, and one of three orders was wrong. In small molecules all four functionals put such tops about 0.2 eV (15%) under CCSD(T)'s, so their agreement doesn't bound the error. A typical value is also unsure by about 0.2 eV (11 to 27%), from the choice of bonds. In films with a metal, a harder search moved values by up to 0.4 eV (about half their size), and a large molecule's typical ones by far more."], "members": [{"member": "NH₃", "note": "M and X stay bonded.", "r²SCAN+rVV10": 0.18, "r²SCAN": 0.47, "rev-vdW-DF2": 0.38, "PBE0-D3(BJ)": 0.17}, {"member": "H₂O", "note": "M and X stay bonded. With the gas taken from the path's start, the film relaxes to a form 0.53 eV over its first, so energies over the bare film may be too high by as much, and the barrier off by as much.", "r²SCAN+rVV10": -1.21, "r²SCAN": -0.96, "rev-vdW-DF2": -1.13, "PBE0-D3(BJ)": -1.12}, {"member": "HF", "note": "M and X stay bonded.", "r²SCAN+rVV10": -1.9, "r²SCAN": -1.71, "rev-vdW-DF2": -1.57, "PBE0-D3(BJ)": -1.64}], "agreement": {"margin": 0.1, "all methods": {"on_each_member's_sign": {"agree": 3, "disagree": 0}, "on_each_pair's_order": {"agree": 3, "disagree": 0}}, "r²SCAN against r²SCAN+rVV10": {"on_each_member's_sign": {"agree": 3, "disagree": 0}, "on_each_pair's_order": {"agree": 3, "disagree": 0}, "mean_difference": 0.243, "mean_absolute_difference_as_percent_of_the_mean_size": 22.2, "mean_absolute_difference_in_changes_between_members_as_percent_of_their_mean_size": 4.8}, "rev-vdW-DF2 against r²SCAN+rVV10": {"on_each_member's_sign": {"agree": 3, "disagree": 0}, "on_each_pair's_order": {"agree": 3, "disagree": 0}, "mean_difference": 0.203, "mean_absolute_difference_as_percent_of_the_mean_size": 18.5, "mean_absolute_difference_in_changes_between_members_as_percent_of_their_mean_size": 12.0}, "PBE0-D3(BJ) against r²SCAN+rVV10": {"on_each_member's_sign": {"agree": 3, "disagree": 0}, "on_each_pair's_order": {"agree": 3, "disagree": 0}, "mean_difference": 0.113, "mean_absolute_difference_as_percent_of_the_mean_size": 10.9, "mean_absolute_difference_in_changes_between_members_as_percent_of_their_mean_size": 13.0}}}, {"quantity": "a typical top over the free gas, in eV", "methods_and_checks": ["Plane-wave PAW DFT in VASP 6.6.1, at Γ, in periodic amorphous cells with no surface, which a learned potential quenched or annealed and DFT relaxed. The learned potential PET-MAD searched the bonds, and r²SCAN+rVV10 repeated a few. The other methods are single points at its structures. A molecule H–Y splits across a bond M–X, to give M–Y and X–H. It reacts, with no second one to help it, and energies have no zero-point term. A top is a path's highest saddle, and its barrier counts from the lowest minimum found before it, inside the film. A lowest value is among the few bonds that DFT repeated, and a typical one is a mean over about three near the potential's median. Energies over the free gas include the strain of making room in a cell of fixed volume, which a surface would spare, and which can outweigh the bonds' own energies in a dense film or for a large molecule. At a metal, Y usually ends among several cations, of which M is only one and needn't be the nearest, so a film's different bonds can give much the same products. In a silicate X may have no second Si, so that the reaction there cuts no bridge between two Si. These reactions missed our thin check against measurements: the lowest energies of reaction were about 1.1 eV (530%) too low, the measured ones lay between our lowest and typical ones, and one of three orders was wrong. In small molecules all four functionals put such tops about 0.2 eV (15%) under CCSD(T)'s, so their agreement doesn't bound the error. A typical value is also unsure by about 0.2 eV (11 to 27%), from the choice of bonds. In films with a metal, a harder search moved values by up to 0.4 eV (about half their size), and a large molecule's typical ones by far more."], "members": [{"member": "NH₃", "note": "It's over 3 bonds. The potential found a path of this reaction's own at only 15 of 24 random bonds. M and X stay bonded at 1 of them. A doubt at one of them: With the final settings the products lie 0.01 eV under the top, so they would hardly last, and this top doesn't count as the lowest.", "r²SCAN+rVV10": 1.7, "r²SCAN": 1.99, "rev-vdW-DF2": 1.88, "PBE0-D3(BJ)": 1.72}, {"member": "H₂O", "note": "It's over 3 bonds. M and X stay bonded at 3 of them.", "r²SCAN+rVV10": 0.78, "r²SCAN": 1.0, "rev-vdW-DF2": 1.05, "PBE0-D3(BJ)": 0.85}, {"member": "HF", "note": "Of the 3 typical bonds studied, the molecule falls apart with no barrier once it's put there at 2 and falls apart from a start with the bond already open at 1."}], "agreement": {"margin": 0.1, "all methods": {"on_each_member's_sign": {"agree": 2, "disagree": 0}, "on_each_pair's_order": {"agree": 1, "disagree": 0}}, "r²SCAN against r²SCAN+rVV10": {"on_each_member's_sign": {"agree": 2, "disagree": 0}, "on_each_pair's_order": {"agree": 1, "disagree": 0}, "mean_difference": 0.255, "mean_absolute_difference_as_percent_of_the_mean_size": 20.6, "mean_absolute_difference_in_changes_between_members_as_percent_of_their_mean_size": 7.6}, "rev-vdW-DF2 against r²SCAN+rVV10": {"on_each_member's_sign": {"agree": 2, "disagree": 0}, "on_each_pair's_order": {"agree": 1, "disagree": 0}, "mean_difference": 0.225, "mean_absolute_difference_as_percent_of_the_mean_size": 18.1, "mean_absolute_difference_in_changes_between_members_as_percent_of_their_mean_size": 9.8}, "PBE0-D3(BJ) against r²SCAN+rVV10": {"on_each_member's_sign": {"agree": 2, "disagree": 0}, "on_each_pair's_order": {"agree": 1, "disagree": 0}, "mean_difference": 0.045, "mean_absolute_difference_as_percent_of_the_mean_size": 3.6, "mean_absolute_difference_in_changes_between_members_as_percent_of_their_mean_size": 5.4}}}, {"quantity": "a typical energy of reaction, in eV", "methods_and_checks": ["Plane-wave PAW DFT in VASP 6.6.1, at Γ, in periodic amorphous cells with no surface, which a learned potential quenched or annealed and DFT relaxed. The learned potential PET-MAD searched the bonds, and r²SCAN+rVV10 repeated a few. The other methods are single points at its structures. A molecule H–Y splits across a bond M–X, to give M–Y and X–H. It reacts, with no second one to help it, and energies have no zero-point term. A top is a path's highest saddle, and its barrier counts from the lowest minimum found before it, inside the film. A lowest value is among the few bonds that DFT repeated, and a typical one is a mean over about three near the potential's median. Energies over the free gas include the strain of making room in a cell of fixed volume, which a surface would spare, and which can outweigh the bonds' own energies in a dense film or for a large molecule. At a metal, Y usually ends among several cations, of which M is only one and needn't be the nearest, so a film's different bonds can give much the same products. In a silicate X may have no second Si, so that the reaction there cuts no bridge between two Si. These reactions missed our thin check against measurements: the lowest energies of reaction were about 1.1 eV (530%) too low, the measured ones lay between our lowest and typical ones, and one of three orders was wrong. In small molecules all four functionals put such tops about 0.2 eV (15%) under CCSD(T)'s, so their agreement doesn't bound the error. A typical value is also unsure by about 0.2 eV (11 to 27%), from the choice of bonds. In films with a metal, a harder search moved values by up to 0.4 eV (about half their size), and a large molecule's typical ones by far more."], "members": [{"member": "NH₃", "note": "It's over 3 bonds. The potential found a path of this reaction's own at only 15 of 24 random bonds. M and X stay bonded at 1 of them. A doubt at one of them: With the final settings the products lie 0.01 eV under the top, so they would hardly last, and this top doesn't count as the lowest.", "r²SCAN+rVV10": 1.57, "r²SCAN": 1.86, "rev-vdW-DF2": 1.77, "PBE0-D3(BJ)": 1.58}, {"member": "H₂O", "note": "It's over 3 bonds. M and X stay bonded at 3 of them.", "r²SCAN+rVV10": 0.49, "r²SCAN": 0.72, "rev-vdW-DF2": 0.73, "PBE0-D3(BJ)": 0.58}, {"member": "HF", "note": "It's over 3 bonds. The potential found a path of this reaction's own at only 12 of 24 random bonds. M and X stay bonded at 2 of them.", "r²SCAN+rVV10": -0.59, "r²SCAN": -0.42, "rev-vdW-DF2": -0.32, "PBE0-D3(BJ)": -0.43}], "agreement": {"margin": 0.1, "all methods": {"on_each_member's_sign": {"agree": 3, "disagree": 0}, "on_each_pair's_order": {"agree": 3, "disagree": 0}}, "r²SCAN against r²SCAN+rVV10": {"on_each_member's_sign": {"agree": 3, "disagree": 0}, "on_each_pair's_order": {"agree": 3, "disagree": 0}, "mean_difference": 0.23, "mean_absolute_difference_as_percent_of_the_mean_size": 26.0, "mean_absolute_difference_in_changes_between_members_as_percent_of_their_mean_size": 5.6}, "rev-vdW-DF2 against r²SCAN+rVV10": {"on_each_member's_sign": {"agree": 3, "disagree": 0}, "on_each_pair's_order": {"agree": 3, "disagree": 0}, "mean_difference": 0.237, "mean_absolute_difference_as_percent_of_the_mean_size": 26.8, "mean_absolute_difference_in_changes_between_members_as_percent_of_their_mean_size": 3.2}, "PBE0-D3(BJ) against r²SCAN+rVV10": {"on_each_member's_sign": {"agree": 3, "disagree": 0}, "on_each_pair's_order": {"agree": 3, "disagree": 0}, "mean_difference": 0.0867, "mean_absolute_difference_as_percent_of_the_mean_size": 9.8, "mean_absolute_difference_in_changes_between_members_as_percent_of_their_mean_size": 6.9}}}]}